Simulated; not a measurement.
{"formula": "MoTeSe", "space_group": "P-3m1", "property": "band gap", "method": {"name": "HSE06, without phonons or spin–orbit coupling, but for the values that name the coupling", "program": "dft", "known_error": "In our tests on 27 semiconductors to which it gave under 1 eV, HSE06 missed the measured gap by 0.2 eV on average."}, "notes": ["HSE06's band edges were sought on its k-mesh, at points where the ground state's bands lie at or near their edges, and where its own levels pointed to a narrower gap. So a place that symmetry doesn't fix is usually taken from those bands, and is only rough.", "The change that spin–orbit coupling makes to the gap is from HSE06 made self-consistent with it.", "Coordinates of k are in the reciprocal axes of the conventional cell."], "values": {"band_gap_eV": 0.93, "gap_type": "indirect", "valence_top_at": "Γ", "conduction_bottom_at": "near k = (0.2, 0.19, 0)", "least_direct_gap_eV": 1.63, "least_direct_gap_at": "K", "band_gap_with_spin_orbit_eV": 0.93, "least_direct_gap_with_spin_orbit_eV": 1.51}, "structure": {"cell": {"a": 3.422, "c": 13.659}, "sites": [["Mo", "2d", "1/3", "2/3", 0.2341], ["Te", "2d", "1/3", "2/3", 0.6303], ["Se", "2d", "1/3", "2/3", 0.8834]], "relaxed_in": "r²SCAN+rVV10", "starting_structure": "a calculated one from the Materials Project"}, "ground_state": {"method": "r²SCAN+rVV10", "program": "dft", "energy_above_hull_meV_per_atom": 29, "band_gap_eV": 0.59, "band_gap_with_spin_orbit_eV": 0.59, "magnetic_order": "none"}, "run_times": {"this_property": ["HSE06 single point with band energies, 2 runs (6 atoms): 10 s (36 k-points, bands at 1 k-point) and 20 s (144 k-points, bands at 4 k-points) on 16 vCPUs.", "HSE06 single point (6 atoms, 144 k-points): 38 s on 16 vCPUs (Intel Xeon).", "HSE06+SOC single point with band energies (6 atoms, 36 k-points, bands at 1 k-point): 39 s on 16 vCPUs (AMD EPYC).", "Together these used 29 vCPU-minutes."]}}